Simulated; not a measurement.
{"formula": "Sc2PdGa2", "space_group": "P4/mbm", "property": "orbital make-up of the electronic states", "method": {"name": "r²SCAN, with Löwdin's projections of the states", "program": "our DFT code", "known_error": "In our tests on 61 crystals, our DFT code and VASP agreed within 0.05 eV on a centre and 1 point on a share nine times in ten, but another choice of orbitals often changes a share by 10 to 60% of itself, and typically moves a centre by 0.1 eV, or by 0.3 for an early metal's d and 0.7 for a metal's p."}, "notes": ["Our DFT code projects the states on free atoms' orbitals, made orthogonal by Löwdin's method, and our own script averages over energy, so counts and shares are approximate.", "A shell's centre is the mean energy of the middle 80% of its filled states, over all its element's atoms, and its marks are the means around their 10% and 90% points. Its count includes its share of the bonds, so a formally empty shell has one too.", "Energies are from the Fermi level, and states are counted down to −12 eV, or −17 for Sc 3d, Ga 4s and Ga 4p. A shell may have gaps between its marks, so its centre is a mean and needn't be a level. Weight in a distant band can pull a mark far out, and the centre too.", "Densities of states are of both spins, and are converged to about 5%, except beside narrow peaks and in dips. Those at the Fermi level are averaged over about 0.1 eV, so beside a steep edge they take in its tail.", "The rest of the states lies in shells that aren't named, such as most elements' outer s, or in no orbital, as between the atoms. Most metals' empty p shells aren't projected on, so their neighbours' counts and shares take in part of that weight.", "The d shell of Sc is wide enough to take in part of the neighbours' states, so its weight in the filled states and at the Fermi level can be too high."], "structure": {"cell": {"a": 6.675, "c": 4.049}, "sites": [["Sc", "4g", 0.1692, 0.6692, 0], ["Pd", "2b", 0, 0, 0.5], ["Ga", "4h", 0.3661, 0.8661, 0.5]], "relaxed_in": "r²SCAN", "starting_structure": "a calculated one from the Open Quantum Materials Database"}, "values": {"filled_shells": {"Sc 3d": {"electrons_per_atom": 1.8, "centre_eV": -1.64, "lower_mark_eV": -5.4, "upper_mark_eV": -0.2}, "Pd 4d": {"electrons_per_atom": 9.2, "centre_eV": -3.26, "lower_mark_eV": -4.3, "upper_mark_eV": -2.1}, "Ga 4s": {"electrons_per_atom": 1.2, "centre_eV": -6.63, "lower_mark_eV": -8.6, "upper_mark_eV": -2.6}, "Ga 4p": {"electrons_per_atom": 2.5, "centre_eV": -2.38, "lower_mark_eV": -5.8, "upper_mark_eV": -0.6}}, "states_at_the_fermi_level_per_eV_per_atom": 0.58, "mean_states_per_eV_per_atom_in_ranges_from_the_fermi_level": {"−1.5 to 0 eV": 0.64, "−0.3 to 0 eV": 0.55, "0 to 0.3 eV": 0.54, "0 to 1.5 eV": 0.57}, "shares_at_the_fermi_level_percent": {"Sc 3d": 63, "Ga 4p": 17, "Pd 4d": 6, "Ga 4s": 1, "the rest": 13}, "states_at_the_fermi_level_per_eV_per_atom_of_its_element": {"Sc 3d": 0.92, "Pd 4d": 0.16, "Ga 4s": 0.019, "Ga 4p": 0.25}}, "ground_state": {"method": "r²SCAN", "program": "our DFT code", "energy_above_hull_meV_per_atom": 12, "magnetic_order": "none"}, "notes_on_the_results": {"notes": ["Within 1.5 eV of the Fermi level the density of states, per eV and atom and averaged over about 0.1 eV, is highest (0.85) at −0.75 eV. Within 1.5 eV of the Fermi level it is lowest (0.47) at the lower end of that range."]}, "run_times": {"this_property": ["Our DFT code, r²SCAN single point with density of states (10 atoms, 324 k-points, 1,600-point k-mesh for the density of states): 21 s on 16 vCPUs (AMD EPYC)."]}}